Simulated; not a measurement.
{"step": "Al(CH3)ClF* → Al(CH3)F* + Cl*", "face": "IrAl(110)", "about": "Part of a network of reactions for the thermal atomic layer deposition of IrAl on itself. The slab was cut from the crystal at rev-vdW-DF2's lattice (a = 3.006 Å), and is 6.5 Å thick, with its lowest 50% of atoms held and Al and Ir outermost. In rev-vdW-DF2 it had the lowest surface energy, by only 1 to 3%, of 8 endings of 5 low-index faces that aren't polar, each in its smallest cell, at chemical potentials midway between those of the film's equilibria with its two neighbouring solids. In rev-vdW-DF2's tests of this slab with Cl, CO and an adatom, a finer k-mesh than the energies' moved an energy of adsorption by up to 0.04 eV (2.2%), a wider cell (where the site was the same) by 0.02 eV (1.0%), and more held layers by 0.08 eV (4.1%), where the percentages are of those energies' mean size.", "method": "Plane-wave PAW DFT in our DFT code. rev-vdW-DF2 made the structures and vibrations, from starts that learned potentials proposed, and r²SCAN+rVV10, optB88-vdW and RPBE are single points on those structures. optB88-vdW is close kin to rev-vdW-DF2, so their agreement shows little, and RPBE has no dispersion, so it binds large fragments too weakly. A star marks what is adsorbed. Each fragment is alone in its cell on a clean face, where a film that grows is crowded and rough. Energies are electronic, with no zero-point energy unless they say so. The slab is Al32Ir32, with its lowest 32 atoms held, in a cell of 1.02 nm² by 25 Å, with a dipole correction. Its k-mesh is 2×2 shifted for structures and 3×3 for energies, which are extrapolated from a Gaussian smearing of 0.2 eV. Each energy had a search for lower electronic states. rev-vdW-DF2's also tested for a magnet, and the other methods have spin only where it found one. Wavenumbers are with the slab held still, so by the reduced mass the stretch of a bond to one of its atoms is too low, by up to about half where that atom is much the lighter. Reactants and products are each at their lowest found, and apart, from runs that aren't among those timed here. Free molecules and solids were relaxed in rev-vdW-DF2 too, in cells and meshes of their own, and each method has one cutoff for them and the slab. Atoms count as bonded within 1.22 times the sum of their covalent radii plus 0.1 Å, and hollows of different stacking aren't told apart.", "search": "The learned potential PET-MAD began 18 scans and 40 guesses with the bonds half made, and refined the lowest, which it also tried at 24 other places. Another learned potential climbed from 32 copies of the lowest tops. DFT tried 3 of the lowest paths, and a lower one may exist. Moves between sites and conformers are taken to be faster than the step. One calculator jumped between all these structures, which is the likely cause of any warning on its trajectory's energy.", "known_errors": ["Against 15 barriers of small molecules on Ru, Rh, Ir and NiAl, derived from measurements (three are those of functionals that match molecular beams, one of them RPBE), the mean absolute error was 0.41 eV (46% of the mean size) in rev-vdW-DF2, 0.50 (55%) in r²SCAN+rVV10, 0.35 (39%) in optB88-vdW and 0.16 (18%) in RPBE. On average rev-vdW-DF2 put the 7 from the gas 0.56 eV (77%) too low, the 5 splittings on the surface 0.29 eV (31%) too low and the 3 recombinations 0.28 eV (22%) too high. In rev-vdW-DF2, 29 differences between them of over 0.2 eV (0.87 on average) were 58% off, and 86% had the right sign. So rev-vdW-DF2 missed our pass mark (0.2 eV and 25%, with differences under 50% off and 85% right in sign). RPBE met it. Trends between faces are barely tested. No measured case had a halogen, a precursor or a large ligand, or was on Mo or a silicide.", "In all 26 whole reactions that were checked against tabulated enthalpies (of metal halides, carbonyls and RuO₄), all four methods put the way from the gaseous precursor to the film too far uphill, by a mean 1.6 to 1.9 eV a molecule (47% to 57% of the mean size). Their spread doesn't show this error, and how it's shared among the steps is unknown.", "A random 162 steps were searched again on PET-MAD alone, about three times as hard and from another seed. In rev-vdW-DF2 its top was over 0.1 eV lower (about 14% of a typical barrier) in 24, and that much higher in 11. Only 10 of the lower ones were converged saddles that lead to the products, and those were at most 0.5 eV lower.", "As a test of the program alone, VASP made r²SCAN+rVV10 single points on the same structures for 1099 steps of smaller fragments without spin. Its barriers differed from our DFT code's by a mean 0.004 eV (0.6% of their mean size), and by at most 0.03."], "outcome": "The top is a saddle that was converged on DFT's forces, with a negative curvature along its mode. DFT relaxations from its two sides gave the structures before and after it. Those could stop at 0.05 eV/Å, so either may be a shelf and no true minimum.", "top_above_the_reactants_eV": {"rev-vdW-DF2": 0.33, "r²SCAN+rVV10": 0.3, "optB88-vdW": 0.36, "RPBE": 0.39, "range": "0.09 eV, 26% of their mean size (0.06 eV without RPBE)"}, "top_above_the_free_molecule_eV": {"rev-vdW-DF2": -1.74, "r²SCAN+rVV10": -2.05, "optB88-vdW": -1.73, "RPBE": -0.76, "range": "1.29 eV, 82% of their mean size (0.32 eV without RPBE)", "signs": "agree"}, "reaction_energy_eV": {"rev-vdW-DF2": 0.07, "r²SCAN+rVV10": 0.08, "optB88-vdW": 0.12, "RPBE": 0.09, "range": "0.05 eV, of values near zero (0.05 eV without RPBE)", "signs": "agree"}, "rates": {"about": "By transition-state theory, at kT/h over the highest in free energy of the top and the two sides, with no tunnelling, diffusion or count of equivalent paths. Where two fragments meet, a constant is per site, and is to be multiplied by both coverages. The adsorbate's atoms vibrate harmonically on a rigid slab, with imaginary modes and those under 50 cm⁻¹ raised to that, which understates the entropy of what is loosely bound.", "°C": [200, 300, 400], "forward": {"rev-vdW-DF2_zero_point_change_to_the_top_eV": -0.01, "rev-vdW-DF2_prefactor_over_the_top_at_300_°C_per_s": "6.1e+12", "log10_rate_constant_per_s": {"rev-vdW-DF2": [9.4, 10.0, 10.5], "r²SCAN+rVV10": [9.7, 10.2, 10.6], "optB88-vdW": [9.1, 9.8, 10.2], "RPBE": [8.7, 9.4, 10.0], "range": [1.0, 0.8, 0.6], "range_without_RPBE": [0.6, 0.4, 0.4]}}, "backward": {"rev-vdW-DF2_zero_point_change_to_the_top_eV": 0.0, "rev-vdW-DF2_prefactor_over_the_top_at_300_°C_per_s": "2.0e+12", "log10_rate_constant_per_s": {"rev-vdW-DF2": [9.6, 10.0, 10.4], "r²SCAN+rVV10": [9.9, 10.3, 10.6], "optB88-vdW": [9.7, 10.2, 10.5], "RPBE": [9.0, 9.6, 10.0], "range": [0.9, 0.7, 0.6], "range_without_RPBE": [0.3, 0.3, 0.2]}}, "from_the_gas": {"about": "Of an ideal gas that is trapped at every collision, and then either leaves or takes this step, on 15 sites a nm².", "collisions_per_site_and_s_at_10_Pa": [8200.0, 7500.0, 6900.0], "log10_chance_per_collision": {"rev-vdW-DF2": [0.0, 0.0, 0.0], "r²SCAN+rVV10": [0.0, 0.0, 0.0], "optB88-vdW": [0.0, 0.0, 0.0], "RPBE": [0.0, 0.0, -0.2], "range": [0.0, 0.0, 0.2], "range_without_RPBE": [0.0, 0.0, 0.0]}}}, "in_rev-vdW-DF2": {"apart": {"Al(CH3)ClF*": "Al to 1 Al and 1 Ir; Cl to 1 Ir; F to 1 Al", "Al(CH3)F*": "Al to 2 Al and 2 Ir; F to 1 Al", "Cl*": "Cl to 2 Al and 1 Ir"}, "along_the_path": {"before": {"eV_against_the_top_on_the_structures_mesh": -0.02, "parting_Al1–Cl6_Å": 2.58, "bonded": "Al to 2 Al and 1 Ir; Cl to 1 Al and 1 Ir; F to 1 Al"}, "top": {"eV_against_the_top_on_the_structures_mesh": 0.0, "parting_Al1–Cl6_Å": 3.18, "bonded": "Al to 1 Al and 1 Ir; Cl to 1 Al and 1 Ir; F to 1 Al"}, "after": {"eV_against_the_top_on_the_structures_mesh": -0.23, "parting_Al1–Cl6_Å": 4.4, "bonded": "Al to 2 Al and 2 Ir; Cl to 1 Al and 2 Ir; F to 1 Al"}}, "at_the_top": {"bonds_to_the_slab_Å": {"Al1–Ir(s)": [2.39], "Al1–Al(s)": [2.84], "Cl6–Al(s)": [2.4], "Cl6–Ir(s)": [2.55], "F7–Al(s)": [1.93]}, "own_bonds_Å": {"Al1–C2": 1.94, "C2–H3": 1.1, "C2–H4": 1.1, "C2–H5": 1.1, "Al1–F7": 1.8}, "bader_charge_e": -0.13, "bader_charges_e": {"Al1": 2.16, "C2": -0.74, "H3": 0.01, "H4": 0.01, "H5": 0.02, "Cl6": -0.64, "F7": -0.95}, "work_function_eV": {"clean": 5.22, "with_it": 4.94}, "d_band_centre_of_the_bonded_atoms_when_clean_eV": -1.69, "largest_move_of_a_slab_atom_Å": 0.15, "wavenumbers_cm-1": "39i 42 78 89 106 124 158 198 217 254 324 509 638 661 676 1179 1396 1398 2941 3011 3025", "structure_Å": "Al1 0.00 0.00 2.09; C2 0.63 -0.06 3.93; H3 1.41 0.70 4.10; H4 1.07 -1.04 4.16; H5 -0.19 0.12 4.64; Cl6 -1.43 2.84 1.95; F7 -1.80 -0.10 2.00; Al(s) -2.00 0.07 0.08; Ir(s) 0.70 0.09 -0.19; Al(s) -0.09 2.54 -0.02; Ir(s) -2.78 2.68 -0.21"}}, "notes": ["No barrier was sought between the gas and its adsorbed state."], "run_times": ["a search for a fragment's poses with the learned potential PET-MAD (71 atoms): 308 s on 16 vCPUs (Intel Xeon).", "a search for a step's saddles with the learned potential PET-MAD (71 atoms): 1,514 s on 16 vCPUs (Intel Xeon).", "rev-vdW-DF2 search for a saddle and its ends in our DFT code, with the learned potential PET-MAD choosing the steps (71 atoms): 686 s on 16 vCPUs (Intel Xeon).", "rev-vdW-DF2 relaxation of a slab in our DFT code (64 atoms): 18 s on 16 vCPUs (AMD EPYC).", "rev-vdW-DF2 single point on a slab in our DFT code, with a search for lower electronic states, 3 runs (64 to 71 atoms): 13 to 185 s each on 16 vCPUs (AMD EPYC).", "r²SCAN+rVV10 single point on a slab in our DFT code, with a search for lower electronic states, 2 runs (64 to 71 atoms): 79 to 160 s each on 16 vCPUs (AMD EPYC).", "optB88-vdW single point on a slab in our DFT code, with a search for lower electronic states, 2 runs (64 to 71 atoms): 30 to 88 s each on 16 vCPUs (AMD EPYC, Intel Xeon).", "RPBE single point on a slab in our DFT code, with a search for lower electronic states, 2 runs (64 to 71 atoms): 19 to 114 s each on 16 vCPUs (AMD EPYC, Intel Xeon).", "searches for saddles and their ends with a learned potential, and not DFT (71 atoms): 24 s on one shared H100.", "rev-vdW-DF2 force constants of an adsorbate by finite differences in our DFT code, 2 runs (71 atoms): 217 to 561 s each on 16 vCPUs (AMD EPYC, Intel Xeon)."]}